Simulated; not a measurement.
{"material": "amorphous Si₄₀Se₆₀", "family": "infrared chalcogenide glasses", "design": {"base": "Se", "second": "Si", "second_percent": 40, "third": null, "third_percent": 0, "fourth": null, "fourth_percent": 0}, "nominal_atomic_percent": {"Se": 60.0, "Si": 40.0}, "method": "One cell of this glass, which learned potentials quenched from the melt and DFT then relaxed. One cell's values scatter about the glass's. The melts were cooled under a load, which was chosen to bring six trial glasses near their measured densities. So fast a quench leaves more disorder than a real glass has, and the composition may really crystallise or unmix. VASP then calculated the cells in r²SCAN+rVV10 at one k-point, without spin. A learned potential proposes how the ions follow a strain or a field, and directions in which it slides are pinned. That can leave one cell's modulus a fifth too high. The moduli are Voigt's averages, an upper bound. Neighbours are counted within 0.4 Å of the sum of their covalent radii but not across four-membered rings, and their means are over the atoms. The mean bond length averages each kind of bond's median. The formation energy is from the elements' crystals and molecules, with no correction. The electrons' responses are plain r²SCAN's. The spectrum is of independent electrons on a finer mesh, with the empty bands raised by HSE06's shift. Tauc's line is fitted where α is 100,000 to 400,000 per cm. The index is at 1550 nm, from that spectrum alone. The index leaves out the defects' absorption, below the Tauc gap or under 0.25 eV in r²SCAN. A nearly gapless cell's index can be a fifth from the others'.", "check_against_measurements": {"summary": "Against measurements on chalcogenide films and glasses, this method's mean error, and its root-mean-square error in a change, were: density 3% low and 4% (32 cases, and 1 with no value); Young's modulus 14% low and 20% (32 cases); index 7% high and 11% (18 cases); dielectric constant κ 4% high and 24% (8 cases, and 2 with no value); Tauc gap 22% low and 29% (27 cases). Over amorphous materials of all sorts, they were 1% high and 2% for 50 bond lengths, and 1% high and 13% for 53 coordination numbers. Between like materials the Tauc gap did no better than predicting no change. There were too few cases to judge dielectric constant κ. No formation energy or thermal conductivity was compared.", "properties": {"density": {"bar": "met", "least_change_taken_as_resolved": "10%"}, "Young's modulus": {"bar": "missed, with an error in a change of 20%, against a bar of 13% and 44% for predicting no change", "least_change_taken_as_resolved": "22%"}, "refractive index": {"bar": "missed, with an error in a change of 11%, against a bar of 3.5% and 22% for predicting no change", "least_change_taken_as_resolved": "13%"}, "mean bond length": {"bar": "missed, with an error in a change of 2.7% among films, against a bar of 2% and 22% for predicting no change", "least_change_taken_as_resolved": "4%"}, "mean coordination number": {"bar": "missed, with an error in a change of 13% (15% among films), against a bar of 10% and 69% for predicting no change", "least_change_taken_as_resolved": "17%"}}, "failed": {"Tauc gap, between like materials": "an error in a change of 29%, against a bar of 9% and 24% for predicting no change"}}, "atoms_in_the_cell": {"Se": 60, "Si": 40}, "density_g_per_cm3": 3.25, "youngs_modulus_gpa": 18.785, "mean_coordination": 2.8, "mean_bond_length_angstrom": 2.302, "formation_energy_ev_per_atom": -0.357, "static_dielectric_constant": 6.195, "refractive_index": 2.212, "tauc_gap_ev": 2.581, "bulk_modulus_gpa": 14.709, "shear_modulus_gpa": 7.297, "electronic_dielectric_constant": 4.884, "hse06_gap_between_levels_at_gamma_ev": 2.351, "failures": [], "structure_from_the_learned_potential": {"cubic_cell_side_angstrom": 14.331, "positions_angstrom": {"Se": [[4.881, 7.097, 0.671], [13.645, 4.618, 5.049], [1.984, 0.368, 5.037], [8.75, 10.505, 1.327], [4.768, 6.895, 7.497], [11.127, 13.967, 9.734], [8.061, 5.723, 6.057], [5.542, 10.102, 10.593], [10.163, 11.949, 6.714], [7.259, 2.951, 3.612], [3.343, 11.998, 7.482], [13.885, 10.967, 4.468], [9.798, 12.654, 12.91], [6.851, 13.185, 8.859], [7.644, 8.234, 12.612], [5.948, 9.658, 2.938], [13.662, 11.512, 8.404], [6.197, 0.247, 1.063], [5.769, 14.256, 5.625], [8.641, 6.824, 1.47], [4.047, 0.925, 9.04], [2.805, 13.881, 0.513], [1.683, 8.736, 6.421], [11.244, 9.063, 13.681], [8.01, 7.552, 9.081], [9.503, 1.52, 6.547], [12.085, 11.977, 1.555], [5.201, 13.191, 12.046], [12.691, 14.228, 5.255], [12.255, 5.843, 13.967], [11.565, 8.426, 3.011], [0.221, 5.873, 8.081], [3.807, 2.547, 2.452], [1.744, 6.713, 2.812], [6.794, 4.467, 13.852], [0.269, 4.042, 1.454], [10.069, 1.023, 0.878], [13.668, 8.267, 10.615], [12.791, 0.915, 12.44], [10.749, 10.205, 9.845], [13.801, 4.176, 11.243], [4.816, 10.773, 14.275], [0.74, 2.374, 7.923], [7.318, 1.802, 11.076], [4.025, 2.375, 12.934], [7.017, 9.637, 6.289], [5.478, 5.795, 3.458], [13.357, 11.715, 12.145], [4.872, 3.478, 6.508], [10.21, 3.308, 12.189], [11.595, 3.5, 8.551], [0.471, 9.642, 1.066], [2.093, 10.531, 11.788], [9.005, 13.662, 3.883], [1.595, 7.061, 13.268], [2.779, 7.405, 9.822], [10.913, 4.313, 2.512], [5.118, 4.49, 10.221], [13.745, 0.45, 1.497], [10.756, 6.423, 10.723]], "Si": [[10.661, 2.076, 2.846], [4.643, 0.299, 13.703], [11.727, 13.291, 11.855], [12.798, 1.285, 3.403], [10.06, 8.627, 1.272], [11.427, 12.0, 8.607], [3.839, 7.396, 13.033], [3.371, 6.162, 4.305], [4.271, 9.166, 1.476], [13.06, 10.126, 2.481], [0.916, 4.277, 6.634], [8.269, 6.27, 13.592], [12.414, 3.902, 0.847], [6.9, 7.477, 7.089], [12.182, 1.562, 0.218], [5.085, 9.728, 5.042], [2.926, 4.155, 5.462], [6.433, 8.005, 10.67], [1.684, 10.134, 4.581], [3.714, 7.935, 5.764], [10.438, 13.942, 5.638], [10.322, 5.516, 12.758], [8.948, 1.614, 4.346], [2.202, 2.431, 4.048], [10.557, 11.12, 0.103], [4.588, 6.584, 11.002], [14.326, 3.064, 3.517], [3.54, 11.517, 5.223], [5.803, 0.244, 10.328], [4.939, 13.636, 7.661], [13.805, 3.922, 8.991], [11.579, 4.297, 10.651], [2.107, 8.971, 2.522], [5.903, 3.344, 12.027], [4.189, 0.313, 2.175], [4.139, 9.689, 12.384], [1.458, 8.382, 11.417], [3.937, 13.693, 4.356], [6.36, 4.498, 5.1], [12.979, 10.409, 10.295]]}}, "structure_relaxed_by_dft": {"cubic_cell_side_angstrom": 14.414, "positions_angstrom": {"Se": [[4.868, 7.128, 0.655], [13.742, 4.636, 5.058], [1.992, 0.395, 5.098], [8.827, 10.523, 1.33], [4.729, 6.933, 7.537], [11.178, 14.04, 9.844], [8.033, 5.752, 6.143], [5.597, 10.169, 10.722], [10.19, 12.098, 6.81], [7.346, 3.033, 3.638], [3.365, 12.046, 7.502], [13.968, 10.995, 4.475], [9.899, 12.709, 13.023], [6.874, 13.27, 8.89], [7.69, 8.237, 12.679], [5.984, 9.643, 2.98], [13.707, 11.599, 8.467], [6.222, 0.239, 1.158], [5.77, 14.323, 5.655], [8.711, 6.842, 1.451], [4.031, 0.866, 9.109], [2.87, 13.934, 0.468], [1.655, 8.775, 6.424], [11.318, 9.099, 13.742], [8.002, 7.616, 9.139], [9.607, 1.609, 6.549], [12.198, 12.02, 1.544], [5.378, 13.306, 12.151], [12.742, 14.283, 5.269], [12.354, 5.851, 14.007], [11.678, 8.448, 2.982], [0.217, 5.936, 8.104], [3.784, 2.518, 2.474], [1.754, 6.768, 2.829], [6.876, 4.469, 13.919], [0.288, 4.025, 1.462], [10.134, 1.042, 0.89], [13.766, 8.344, 10.655], [12.86, 0.914, 12.52], [10.803, 10.264, 9.905], [13.89, 4.208, 11.275], [4.842, 10.808, 14.393], [0.785, 2.448, 7.971], [7.359, 1.867, 11.007], [4.134, 2.374, 13.01], [6.958, 9.687, 6.378], [5.485, 5.814, 3.467], [13.438, 11.767, 12.213], [4.86, 3.503, 6.515], [10.28, 3.319, 12.236], [11.685, 3.54, 8.596], [0.517, 9.719, 1.08], [2.119, 10.604, 11.882], [9.04, 13.779, 3.931], [1.594, 7.117, 13.337], [2.794, 7.473, 9.909], [11.028, 4.319, 2.48], [5.152, 4.564, 10.319], [13.777, 0.451, 1.533], [10.808, 6.442, 10.782]], "Si": [[10.72, 2.102, 2.851], [4.742, 0.301, 13.811], [11.817, 13.363, 11.952], [12.839, 1.296, 3.45], [10.143, 8.638, 1.253], [11.473, 12.083, 8.69], [3.838, 7.464, 13.109], [3.383, 6.214, 4.328], [4.302, 9.197, 1.503], [13.16, 10.164, 2.476], [0.934, 4.348, 6.659], [8.344, 6.275, 13.654], [12.522, 3.909, 0.801], [6.867, 7.509, 7.156], [12.247, 1.561, 0.213], [5.079, 9.771, 5.064], [2.926, 4.211, 5.479], [6.446, 8.054, 10.749], [1.696, 10.192, 4.591], [3.707, 7.981, 5.793], [10.488, 14.062, 5.681], [10.4, 5.528, 12.82], [9.015, 1.661, 4.358], [2.189, 2.458, 4.086], [10.642, 11.157, 0.116], [4.599, 6.646, 11.084], [14.393, 3.053, 3.535], [3.547, 11.574, 5.24], [5.839, 0.259, 10.369], [4.952, 13.698, 7.697], [13.901, 3.975, 9.027], [11.659, 4.321, 10.701], [2.134, 9.025, 2.539], [5.984, 3.368, 12.08], [4.174, 0.283, 2.203], [4.161, 9.752, 12.488], [1.463, 8.455, 11.497], [3.923, 13.763, 4.402], [6.367, 4.529, 5.122], [13.04, 10.475, 10.353]]}}, "run_times": ["melt and quench on a learned NEP in LAMMPS, and an anneal on PET-MAD-S 1.6, 6 runs (100 atoms): 1,048 to 1,124 s each on 4 vCPUs (AMD EPYC).", "r²SCAN+rVV10 relaxation in VASP, 6 runs (100 atoms): 544 to 4,721 s each on 16 vCPUs (AMD EPYC, Intel Xeon).", "r²SCAN response to a field in VASP, 4 runs (100 atoms): 895 to 1,597 s each on 16 vCPUs (AMD EPYC, Intel Xeon).", "r²SCAN+rVV10 force constants in VASP, 4 runs (100 atoms): 420 to 1,050 s each on 16 vCPUs (AMD EPYC, Intel Xeon).", "r²SCAN+rVV10 elastic constants in VASP, 6 runs (100 atoms): 828 to 1,642 s each on 16 vCPUs (AMD EPYC, Intel Xeon).", "HSE06 levels in VASP, 4 runs (100 atoms): 131 to 189 s each on 16 vCPUs (AMD EPYC, Intel Xeon).", "r²SCAN optical spectrum in VASP, 4 runs (100 atoms): 361 to 516 s each on 16 vCPUs (AMD EPYC, Intel Xeon)."]}